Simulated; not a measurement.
{"formula": "Sr2Ca2P2O", "space_group": "I4/mmm", "property": "electric field gradients and quadrupole couplings", "method": {"name": "r²SCAN", "program": "dft", "known_error": "In our tests on 74 crystals, 83 quadrupole couplings of various elements lay typically 10% from the measured ones, and within 25% four times in five, though small ones can be far off."}, "notes": ["The gradients are for atoms at rest. Vzz is the tensor's principal value of largest size. A coupling is the size of eQVzz/h, for the isotope's tabulated quadrupole moment Q (Stone, IAEA, INDC(NDS)-0833, 2021).", "The remaining notes are on the crystal's structure and ground state.", "The gap in r²SCAN is typically 20 to 30% too narrow, by our tests."], "values": {"sites": {"Sr": {"Vzz_1e21_V_per_m2": -2.83, "asymmetry": 0.0, "isotope": "87Sr", "quadrupole_coupling_size_MHz": 20.9, "highest_NQR_line_MHz": 3.48}, "Ca": {"Vzz_1e21_V_per_m2": -5.94, "asymmetry": 0.03, "isotope": "43Ca", "quadrupole_coupling_size_MHz": 5.86, "highest_NQR_line_MHz": 1.25}, "P": {"Vzz_1e21_V_per_m2": -0.92, "asymmetry": 0.0}, "O": {"Vzz_1e21_V_per_m2": 2.63, "asymmetry": 0.0, "Vzz_axis": "along c", "isotope": "17O", "quadrupole_coupling_size_MHz": 1.63, "highest_NQR_line_MHz": 0.488}}}, "structure": {"cell": {"a": 4.56, "c": 15.808}, "sites": [["Sr", "4e", 0, 0, 0.1716], ["Ca", "4c", 0, 0.5, 0], ["P", "4e", 0, 0, 0.369], ["O", "2a", 0, 0, 0]], "relaxed_in": "r²SCAN", "starting_structure": "a calculated one, made by putting other elements into a structure from the Materials Project or the Crystallography Open Database and relaxing it with the learned potential PET-OMat"}, "ground_state": {"method": "r²SCAN", "program": "dft", "energy_above_hull_meV_per_atom": 0, "magnetic_order": "none"}, "notes_on_the_results": {"notes": ["By Löwdin's projections, O's p orbital along the axis of Vzz holds 1.66 electrons, and the two across it 1.69 each on average. These counts move charge from anions to cations, so they compare only between sites with like neighbours, and to about 0.03 electron. In our tests an imbalance of under 0.2 electron followed the gradient poorly."]}, "run_times": {"this_property": ["r²SCAN single point with electric field gradients (7 atoms, 243 k-points): 6 s on 4 vCPUs (AMD EPYC).", "r²SCAN single point (7 atoms, 243 k-points): 7 s on 4 vCPUs (AMD EPYC).", "Together these used 52 vCPU-seconds."]}}